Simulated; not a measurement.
{"formula": "HfZrSeS5", "space_group": "Pm", "property": "Seebeck coefficient against doping and temperature", "of": {"carriers": "electrons"}, "method": {"name": "Boltzmann equation at a constant relaxation time, on HSE06's bands with spin–orbit coupling, as our own script fitted them to its levels and r²SCAN's", "program": "The DFT code and BoltzTraP2 26.3.1", "known_error": "In our only tests with gaps over 1 eV in r²SCAN, on three oxides and TiCoSb, whose gaps reach 2.2 eV, it fell short of all 14 measured coefficients, typically by a third. Our checks add no k-points between the lines that a note describes, so a value can occasionally be off by several times what they show, above all where many bands cross near an edge, as in a supercell."}, "notes": ["Each mass is that of one parabolic band with as many electrons and the same conductivity or Seebeck coefficient.", "While one sign of carrier conducts, the coefficient depends on how the relaxation time changes with energy, and not on its length. The second set of values has scattering in proportion to the density of states, which in doped crystals missed measurements by more, nearly always falling short, and sometimes had the wrong sign.", "Doping only moves the Fermi level in the static crystal's bands, which is crude at 10²¹ per cm³. Phonon drag and polarons are left out, and whether the crystal can be so doped or so heated isn't calculated.", "The remaining notes are on the crystal's structure and ground state.", "The gap in r²SCAN+rVV10 is typically 20 to 30% too narrow, by our tests."], "caution": "Some of these results are doubtful; see the notes after them.", "structure": {"cell": {"a": 5.131, "b": 3.636, "c": 9.22, "beta": 97.88}, "sites": [["Hf", "1a", 0, 0, 0], ["Zr", "1b", 0.4267, 0.5, 0.6975], ["Se", "1a", 0.1695, 0, 0.504], ["S", "1a", 0.4755, 0, 0.9024], ["S", "1a", 0.6064, 0, 0.5358], ["S", "1b", 0.246, 0.5, 0.1679], ["S", "1b", 0.8415, 0.5, 0.171], ["S", "1b", 0.9516, 0.5, 0.7989]], "relaxed_in": "r²SCAN+rVV10", "starting_structure": "a calculated one, made by putting other elements into a structure from the Materials Project or the Crystallography Open Database and relaxing it with the learned potential PET-OMat"}, "values": {"net_doping_per_cm3": [1e+18, 1e+19, 1e+20, 1e+21], "seebeck_coefficient_microvolt_per_K": {"300 K": [-527, -331, -154, -50], "600 K": [-632, -434, -244, -89], "900 K": [-690, -492, -297, -121]}, "seebeck_coefficient_with_scattering_by_density_of_states_microvolt_per_K": {"300 K": [-476, -281, -111, -37], "600 K": [-571, -374, -187, -62], "900 K": [-630, -432, -241, -87]}, "seebeck_coefficient_by_axis_microvolt_per_K": {"best conducting": {"300 K": [-521, -324, -140, -63], "600 K": [-604, -406, -213, -107], "900 K": [-654, -456, -261, -138]}, "second": {"300 K": [-551, -356, -192, -32], "600 K": [-687, -490, -297, -66], "900 K": [-736, -537, -339, -96]}, "third": {"300 K": [-479, -283, -115, null], "600 K": [-576, -378, -191, null], "900 K": [-623, -425, -231, null]}}, "conductivity_over_relaxation_time_1e18_per_ohm_m_s": {"300 K": [0.041, 0.41, 4.1, 45], "600 K": [0.042, 0.42, 4.2, 44], "900 K": [0.042, 0.42, 4.3, 43]}, "conductivity_over_relaxation_time_by_axis_1e18_per_ohm_m_s": {"best conducting": {"300 K": [0.091, 0.91, 8.8, 77], "600 K": [0.081, 0.8, 7.7, 77], "900 K": [0.07, 0.7, 6.8, 76]}, "second": {"300 K": [0.03, 0.3, 3.3, 56], "600 K": [0.043, 0.44, 4.7, 54], "900 K": [0.056, 0.56, 5.9, 52]}, "third": {"300 K": [0.003, 0.029, 0.21, null], "600 K": [0.002, 0.02, 0.18, null], "900 K": [0.0015, 0.015, 0.14, null]}}, "undoped_seebeck_coefficient_microvolt_per_K": {"900 K": -271}, "undoped_seebeck_coefficient_with_scattering_by_density_of_states_microvolt_per_K": {"900 K": -503}, "undoped_seebeck_coefficient_by_axis_microvolt_per_K": {"best conducting": {"900 K": 27}, "second": {"900 K": -1005}, "third": {"900 K": 434}}, "undoped_conductivity_over_relaxation_time_1e18_per_ohm_m_s": {"900 K": 0.00023}, "undoped_conductivity_over_relaxation_time_by_axis_1e18_per_ohm_m_s": {"best conducting": {"900 K": 0.00048}, "second": {"900 K": 0.00021}, "third": {"900 K": 1.6e-05}}, "undoped_carriers_of_each_sign_per_cm3": {"900 K": 3400000000000000.0}, "fermi_level_above_the_conduction_band_bottom_eV": {"300 K": [-0.09, -0.03, 0.05, 0.25], "600 K": [-0.24, -0.12, 0.01, 0.24], "900 K": [-0.41, -0.23, -0.04, 0.23]}, "conductivity_mass_in_electron_masses": {"300 K": [0.68, 0.68, 0.69, 0.63], "600 K": [0.67, 0.67, 0.67, 0.64], "900 K": [0.66, 0.66, 0.66, 0.66]}, "seebeck_mass_in_electron_masses": {"300 K": [1.3, 1.3, 1.4, 1.7], "600 K": [1.5, 1.5, 1.5, 1.6], "900 K": [1.5, 1.5, 1.5, 1.5]}, "highest_power_factor_over_relaxation_time_1e10_W_per_m_K2_s": {"300 K": 13, "600 K": 38, "900 K": 64}, "doping_at_that_power_factor_per_cm3": {"300 K": 6e+20, "600 K": 6e+20, "900 K": 7e+20}, "seebeck_coefficient_at_that_power_factor_microvolt_per_K": {"300 K": -69, "600 K": -120, "900 K": -142}, "with_a_coefficient_of_at_least_100_microvolt_per_K": {"highest_power_factor_over_relaxation_time_1e10_W_per_m_K2_s": {"300 K": 11}, "doping_at_that_power_factor_per_cm3": {"300 K": 3e+20}, "seebeck_coefficient_at_that_power_factor_microvolt_per_K": {"300 K": -102}}, "gap_of_these_bands_eV": 1.76}, "ground_state": {"method": "r²SCAN+rVV10", "program": "dft", "energy_above_hull_meV_per_atom": 10, "magnetic_order": "none"}, "notes_on_the_results": {"notes": ["The bands are r²SCAN's, corrected by a fit to HSE06's own levels at 49 k-points. Near the edges the fit misses a point that is left out of it by about 2 meV, on average.", "The bands have a gap of 1.76 eV, against a gap of 1.27 eV in r²SCAN with spin–orbit coupling.", "Within 0.3 eV of their bottom, the conduction bands have minima at the zone-boundary point k = (0, 0, 0.5) (one valley) and at the zone-boundary point k = (0.5, 0, −0.5) (one valley, 0.09 eV higher). Here k is in the reciprocal axes of the conventional cell. Valleys with a barrier of under 15 meV between them count as one. Where two bands cross, the interpolation can make the crossing look like a valley.", "The sums count the calculated bands' states within 1.2 eV of the band edges, with BoltzTraP2's limit on the Fermi function's argument (fd._FD_XMAX) set to 60. For the second set, our script finds the mean squared velocity at each energy in bins of 0.005 meV, on up to eight randomly shifted k-meshes.", "BoltzTraP2 interpolated the bands from 1,592 k-points that symmetry leaves distinct, and misses further points near the edges by about 1 meV. The crystal's lattice planes lie up to 9.1 Å apart, so each k-point near a band edge was put on a line of 16 across the zone, at right angles to those planes. As a check, the sums were repeated with lines of half as many, and with a Fourier series that is smoother from one line to the next, each time with other random shifts. That changes the given tables of Seebeck coefficients and conductivities by 1% or less, with a coefficient's size taken as at least 86 μV/K and at most 500. The values along an axis are null wherever it conducts under 2% as well as the best, since the fit's errors of a few meV can exceed the bands' own dispersion along it.", "The undoped values hang on the gap, and the coefficient above all on the assumption that electrons and holes have the same relaxation time. At 900 K they hold only for a perfect crystal, since a real one's defects can outnumber so few carriers. At 300 and 600 K so few carriers cross the gap that they aren't given.", "The values without an axis are for grains of all orientations side by side. In so low a symmetry the axes are the conductivity's principal ones, which are found anew at each doping and temperature. It can conduct under 5% as well along the third as it does at best, so the coefficient there is of little use.", "The highest power factor is sought among the dopings of 10¹⁷ to 10²¹ per cm³ that give the coefficient the carriers' own sign, and leave the Fermi level within 0.5 eV of the gap. At 300 K its coefficient is under 100 μV/K in size, so the carriers' own conduction of heat would leave a poor thermoelectric.", "The remaining notes are on the crystal's structure and ground state.", "The crystal's relaxation moved far from the starting structure."]}, "run_times": {"this_property": ["r²SCAN single point, 2 runs (8 atoms): 8 s (60 k-points) and 24 s (224 k-points) on 4 vCPUs (AMD EPYC).", "r²SCAN single point with band energies, 3 runs (8 atoms, 60 k-points): from 12 s (bands at 30 k-points) to 32 s (bands at 136 k-points) on 4 vCPUs (AMD EPYC), summing to 57 s.", "r²SCAN+SOC single point with band energies, 7 runs (8 atoms, 60 k-points): from 10 s (bands at 12 k-points) to 61 s (bands at 128 k-points) on 16 vCPUs, summing to 3.5 min.", "Gaussian-process model of a hybrid's correction to the bands, 3 runs: 4 s each on 4 vCPUs (AMD EPYC), summing to 12 s.", "HSE06+SOC single point with band energies, 2 runs (8 atoms, 30 k-points, light settings): 52 s (bands at 16 k-points) and 2.6 min (bands at 21 k-points) on 16 vCPUs.", "r²SCAN+SOC single point with band energies, 7 runs (8 atoms, 60 k-points, bands at 156 k-points): 70 to 86 s each on 16 vCPUs (Intel Xeon), summing to 8.9 min.", "BoltzTraP2, band interpolation and Boltzmann transport, 3 runs (8 atoms, 20 bands): from 39 s (819 irreducible k-points) to 59 s (1,592 irreducible k-points) on 4 vCPUs (AMD EPYC), summing to 2.4 min.", "BoltzTraP2, band interpolation and search for valleys (8 atoms, 20 bands, 506 irreducible k-points): 9 s on 4 vCPUs (AMD EPYC).", "Together these used 4.5 vCPU-hours."]}}